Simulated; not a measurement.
{"formula": "TlScSe2", "space_group": "R-3m", "property": "spin–orbit splittings at the band edges", "method": {"name": "r²SCAN with spin–orbit coupling", "program": "dft", "known_error": "In our tests on 11 semiconductors with no atom heavier than tellurium, r²SCAN's split-off energies were typically 5% under the measured ones (in Carrier and Wei, arXiv:cond-mat/0403409), while its gaps are usually too narrow, and its spin splittings have had only one test against measurement (Sakano et al., arXiv:1205.3005)."}, "notes": ["The bands, and so the gap, were made self-consistent with spin–orbit coupling, with no atom moved.", "The crystal has an inversion, which with time reversal keeps every level twofold, so no band's spins are split.", "The ground state's gap with the coupling is from another run, whose band edges were sought in another way.", "Coordinates of k are in the reciprocal axes of the conventional cell.", "The remaining notes are on the crystal's structure and ground state.", "Without spin–orbit coupling, a narrow gap in r²SCAN+rVV10 of a compound of Sb, Te, Hg or Tl can be too wide as well as too narrow.", "With spin–orbit coupling a gap in r²SCAN+rVV10 is usually too narrow, so it needn't be nearer the real one than the gap without."], "values": {"r²SCAN_gap_without_the_coupling_eV": 0.82, "r²SCAN_gap_with_the_coupling_eV": 0.73, "valence_top_at": "zone-boundary point k = (0, 0, 1.5)", "conduction_bottom_at": "zone-boundary point k = (0, 0.5, 1)", "valence_spin_splitting_meV": 0, "valence_spin_splitting_coefficient_α_eV_Å": 0, "conduction_spin_splitting_meV": 0, "conduction_spin_splitting_coefficient_α_eV_Å": 0}, "structure": {"cell": {"a": 3.931, "c": 22.995}, "sites": [["Tl", "3a", 0, 0, 0], ["Sc", "3b", 0, 0, 0.5], ["Se", "6c", 0, 0, 0.232]], "relaxed_in": "r²SCAN+rVV10", "starting_structure": "a calculated one from the Materials Project"}, "ground_state": {"method": "r²SCAN+rVV10", "program": "dft", "energy_above_hull_meV_per_atom": 0, "magnetic_order": "none"}, "notes_on_the_results": {"notes": ["Without the coupling, neither edge is a threefold level that lies clear of the other bands, so no split-off energy is given."]}, "run_times": {"this_property": ["r²SCAN single point, 2 runs (4 atoms): 5 s (100 k-points) and 5 s (400 k-points) on 4 vCPUs (AMD EPYC).", "r²SCAN single point with band energies, 2 runs (4 atoms, 256 k-points): 7 s (bands at 46 k-points) and 8 s (bands at 150 k-points) on 4 vCPUs (AMD EPYC).", "r²SCAN+SOC single point with band energies (4 atoms, 196 k-points, with a search for the band edges over many further k-points): 6 s on 16 vCPUs (AMD EPYC).", "Together these used 3.3 vCPU-minutes."]}}